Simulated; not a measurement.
{"formula": "MgPdF6", "space_group": "P-31c", "property": "phonon spectrum", "method": {"name": "harmonic phonons by finite displacements in r²SCAN", "program": "The DFT code for the forces and phonopy 4.13 for the interpolation, with our own scripts for the force constants and sums", "known_error": "In our tests of r²SCAN on insulators without moments, the highest optical frequency at Γ, without any longitudinal shift, was typically 1.3% from the measured one (91 crystals) and the entropy at 298 K 1.2% (62), with nine in ten within about 6 and 4%, but one soft polar mode was 30% too low."}, "notes": ["The force constants are from frozen waves at 4 distinct wavevectors, on a superlattice that is at least 9 Å across.", "The LO–TO splitting is from Born charges and ε∞ found by perturbation theory with r²SCAN.", "The optical frequencies at Γ are without the shift of the longitudinal modes.", "On a superlattice under 10 Å across the displacements may be off by 5% or more, since it has few of the long waves on which they rest.", "The sums over the modes are given whether or not the crystal survives to each temperature, and leave out anharmonicity and thermal expansion.", "An instability between the calculated wavevectors could be missed, as could a weak one to a uniform strain.", "The Debye temperature is that of a Debye spectrum with the same mean frequency, and can lie far from the usual one, which rests on the sound waves.", "The dispersion's lines are in the reciprocal axes of the conventional cell, and run from Γ up to the wave that doubles the primitive cell. A point with * is interpolated, which is least sure for the lowest branches, and can make a real mode imaginary. At ζ = 0 the longitudinal modes have their shift for that direction. On a superlattice under 10 Å across, a low mode with * can be off by half or more, as one was in our test of HfVGe.", "The remaining notes are on the crystal's structure and ground state.", "In our tests on compounds of Rh, Ir, Pd, Pt or Au with oxygen or a halogen, the gap in r²SCAN was typically 30 to 50% narrower than HSE06's, which may itself be too wide."], "caution": "The crystal's structure or ground state is in some doubt; see the notes after the results.", "values": {"has_imaginary_modes": false, "highest_frequency_cm-1": 676, "optical_frequencies_at_gamma_cm-1": [101, 101, 124, 124, 148, 152, 152, 174, 218, 218, 226, 233, 238, 238, 246, 248, 248, 261, 269, 269, 270, 270, 289, 296, 326, 327, 327, 353, 353, 385, 385, 388, 401, 561, 561, 573, 573, 577, 577, 584, 584, 590, 600, 620, 665], "highest_longitudinal_frequency_at_gamma_cm-1": 676, "frequencies_at_zone_boundary_cm-1": {"A": [60, 60, 60, 60, 88, 88, 145, 145, 145, 145, 209, 209, 229, 229, 229, 229, 243, 243, 246, 246, 246, 246, 289, 289, 306, 306, 306, 306, 307, 307, 371, 371, 371, 371, 417, 417, 567, 567, 567, 567, 581, 581, 581, 581, 609, 609, 672, 672], "M": [76, 94, 109, 110, 120, 124, 135, 137, 144, 152, 161, 167, 187, 217, 219, 222, 231, 237, 252, 259, 269, 273, 275, 279, 281, 288, 304, 306, 313, 347, 349, 354, 391, 393, 395, 396, 566, 567, 574, 576, 579, 592, 594, 596, 597, 606, 607, 650], "L": [91, 91, 103, 103, 120, 120, 141, 141, 145, 145, 165, 165, 208, 208, 220, 220, 231, 231, 244, 244, 275, 275, 283, 283, 293, 293, 304, 304, 310, 310, 375, 375, 378, 378, 396, 396, 567, 567, 575, 575, 587, 587, 594, 594, 601, 601, 630, 630]}, "dispersion_cm-1": {"(ζ, 0, 0)": {"ζ = 0": [0, 0, 0, 101, 102, 124, 124, 148, 152, 152, 174, 218, 221, 226, 233, 238, 238, 246, 248, 253, 261, 269, 270, 270, 279, 289, 296, 326, 327, 328, 353, 353, 385, 388, 401, 412, 561, 561, 573, 577, 577, 582, 584, 590, 600, 620, 659, 665], "ζ = 1/4*": [49, 60, 84, 105, 105, 126, 129, 146, 147, 155, 170, 195, 198, 215, 221, 234, 235, 240, 254, 260, 261, 261, 267, 283, 297, 297, 302, 308, 311, 335, 350, 372, 377, 382, 402, 404, 564, 564, 570, 577, 583, 585, 587, 589, 604, 607, 642, 654], "ζ = 1/2": [76, 94, 109, 110, 120, 124, 135, 137, 144, 152, 161, 167, 187, 217, 219, 222, 231, 237, 252, 259, 269, 273, 275, 279, 281, 288, 304, 306, 313, 347, 349, 354, 391, 393, 395, 396, 566, 567, 574, 576, 579, 592, 594, 596, 597, 606, 607, 650]}, "(ζ, ζ, 0)": {"ζ = 0": [0, 0, 0, 101, 102, 124, 124, 148, 152, 152, 174, 218, 221, 226, 233, 238, 238, 246, 248, 253, 261, 269, 270, 270, 279, 289, 296, 326, 327, 328, 353, 353, 385, 388, 401, 412, 561, 561, 573, 577, 577, 582, 584, 590, 600, 620, 659, 665], "ζ = 1/3*": [105, 106, 106, 109, 109, 112, 135, 135, 144, 155, 155, 156, 197, 214, 214, 223, 223, 252, 261, 266, 266, 272, 273, 273, 277, 294, 294, 312, 320, 320, 370, 373, 373, 373, 402, 402, 563, 563, 578, 578, 578, 580, 593, 593, 603, 607, 630, 630], "ζ = 1/2": [76, 94, 109, 110, 120, 124, 135, 137, 144, 152, 161, 167, 187, 217, 219, 222, 231, 237, 252, 259, 269, 273, 275, 279, 281, 288, 304, 306, 313, 347, 349, 354, 391, 393, 395, 396, 566, 567, 574, 576, 579, 592, 594, 596, 597, 606, 607, 650]}, "(0, 0, ζ)": {"ζ = 0": [0, 0, 0, 101, 101, 124, 124, 148, 152, 152, 174, 218, 218, 226, 233, 238, 238, 248, 248, 259, 269, 269, 270, 270, 274, 289, 296, 326, 327, 327, 353, 353, 385, 385, 401, 431, 561, 561, 573, 573, 577, 577, 584, 584, 600, 620, 665, 676], "ζ = 1/4*": [30, 30, 45, 86, 86, 125, 134, 134, 150, 150, 190, 221, 221, 225, 231, 238, 238, 246, 246, 252, 252, 254, 280, 289, 289, 294, 294, 320, 320, 320, 360, 360, 381, 381, 406, 427, 562, 562, 571, 571, 578, 578, 583, 583, 602, 617, 667, 675], "ζ = 1/2": [60, 60, 60, 60, 88, 88, 145, 145, 145, 145, 209, 209, 229, 229, 229, 229, 243, 243, 246, 246, 246, 246, 289, 289, 306, 306, 306, 306, 307, 307, 371, 371, 371, 371, 417, 417, 567, 567, 567, 567, 581, 581, 581, 581, 609, 609, 672, 672]}}, "density_of_states": {"bin_width_cm-1": 40, "percent_of_modes": [0, 3, 8, 11, 4, 11, 12, 11, 4, 9, 2, 0, 0, 0, 16, 6, 2]}, "mean_frequency_cm-1": 326, "mean_frequency_by_element_cm-1": {"Mg": 318, "Pd": 282, "F": 335}, "debye_temperature_of_the_mean_frequency_K": 626, "widest_gap_cm-1": 126, "branch_groups": [{"branches": 36, "range_cm-1": [0, 431], "kinetic_energy_percent": {"F": 72, "Mg": 16, "Pd": 12}}, {"branches": 12, "range_cm-1": [557, 676], "kinetic_energy_percent": {"F": 84, "Pd": 14}}], "zero_point_energy_meV_per_atom": 60.7, "vibrational_free_energy_meV_per_atom": {"50 K": 61, "100 K": 59, "200 K": 49, "298 K": 32, "600 K": -59, "1000 K": -235}, "vibrational_entropy_J_per_K_mol_atoms": {"50 K": 1.2, "100 K": 4.9, "200 K": 13.4, "298 K": 20.7, "600 K": 36.0, "1000 K": 48.2}, "isochoric_heat_capacity_J_per_K_mol_atoms": {"50 K": 2.8, "100 K": 8.5, "200 K": 16.1, "298 K": 19.9, "600 K": 23.4, "1000 K": 24.4}, "isochoric_specific_heat_at_298_K_J_per_g_K": 0.649, "mean_on_site_force_constant_N_per_m": {"Mg": 161, "Pd": 786, "F": 161}, "rms_displacement_along_one_axis_at_298_K_Å": {"Mg": 0.086, "Pd": 0.072, "F": 0.103}, "rms_displacement_along_one_axis_at_0_K_Å": {"Mg": 0.052, "Pd": 0.033, "F": 0.061}, "rms_displacement_by_axis_at_298_K_Å": {"Mg": {"c": 0.082, "perpendicular to c": 0.087}, "Pd": {"c": 0.068, "perpendicular to c": 0.074}, "F": {"c": 0.105, "perpendicular to c": 0.102}}}, "structure": {"cell": {"a": 4.864, "c": 9.17}, "sites": [["Mg", "2c", "1/3", "2/3", 0.25], ["Pd", "2b", 0, 0, 0], ["F", "12i", 0.0121, 0.3259, 0.1217]], "relaxed_in": "r²SCAN", "starting_structure": "a calculated one from the Alexandria database"}, "ground_state": {"method": "r²SCAN", "program": "dft", "energy_above_hull_meV_per_atom": 8, "magnetic_order": "none"}, "notes_on_the_results": {"notes": ["The zone's boundary is listed only where a wave doubles the cell. The softest mode there has 50% of its kinetic energy on F and 42% on Pd, and moves the atoms mostly perpendicular to c.", "The remaining notes are on the crystal's structure and ground state.", "The crystal lies 8 meV per atom above another structure of this formula, a measured one (COD 1537398) in space group R-3."]}, "run_times": {"this_property": ["r²SCAN single point (16 atoms, 192 k-points): 41 s on 4 vCPUs (Intel Xeon).", "r²SCAN single point, 42 runs: from 18 s to 68 s (both of those: 32 atoms, 96 k-points) on 16 vCPUs, summing to 28 min.", "r²SCAN DFPT permittivity and Born charges with their ground state (16 atoms, 108 k-points, further k-points of its own for the field's response): 24 s on 16 vCPUs (Intel Xeon).", "phonopy, phonon spectrum and thermal properties from given force constants (16 atoms): 10 s on 4 vCPUs (Intel Xeon).", "phonopy, phonon density of states from given force constants (16 atoms): 5 s on 4 vCPUs (Intel Xeon).", "phonopy, phonon dispersion from given force constants (16 atoms): 2 s on 4 vCPUs (Intel Xeon).", "Together these used 7.6 vCPU-hours."]}}